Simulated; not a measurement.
{"formula": "RbNiNpS4", "space_group": "P2_1/m", "property": "Mössbauer parameters", "of": {"nucleus": "237Np"}, "method": {"name": "r²SCAN", "program": "dft", "known_error": "In our tests its isomer shifts missed 6 measured ones by 6 mm/s on average, of a range of 92."}, "notes": ["The parameters are for atoms at rest. They are calculated with harder PAW data than usual. Velocities are for the γ ray of 59.54 keV. The coupling is eQVzz, for the ground level's tabulated quadrupole moment Q of +3886 mb (Stone, IAEA, INDC(NDS)-0833, 2021).", "The isomer shift is against NpAl₂, from the density at the nucleus by a straight line that is fitted to the measured shifts of 6 sites. So few sites, of which only one is in a metal, make the known error itself unsure. The one of Np(VI) was missed by 16 mm/s when it was left out of the fit. We haven't compared this nucleus's calculated couplings with measured ones.", "Spin–orbit coupling is left out, which can move the gradients at and beside Np. In our tests it moved some heavy elements' by next to nothing, and Bi's in Bi₂Se₃ by over half.", "The gradients are those of the magnetic state, whose order, uneven filling of the orbitals or slight distortion can give a site a gradient or an asymmetry that the structure's symmetry forbids.", "The remaining notes are on the crystal's structure and ground state.", "A partly filled 5f shell has several states in r²SCAN, and a calculation can end in one that is up to 0.1 eV per atom above the lowest, with another gap and another ranking of the magnetic orders.", "The ground state's moments on neptunium are the spins alone, without the orbital moments that spin–orbit coupling brings. The real moments on neptunium, and their order, may be quite different, or they may vanish.", "r²SCAN puts the filled 5f levels of neptunium too high and the empty ones too low, so the real gap may be much wider than r²SCAN's.", "r²SCAN can choose the wrong magnetic order, or give one to a crystal that really has none."], "structure": {"cell": {"a": 6.611, "b": 5.83, "c": 9.12, "beta": 107.51}, "sites": [["Rb", "2e", 0.2545, 0.25, 0.0558], ["Ni", "2e", 0.7631, 0.25, 0.6741], ["Np", "2e", 0.2555, 0.25, 0.5517], ["S", "2e", 0.5481, 0.25, 0.8157], ["S", "2e", 0.5826, 0.25, 0.4285], ["S", "4f", 0.0104, 0.5029, 0.6999]], "relaxed_in": "r²SCAN", "starting_structure": "a calculated one from the Alexandria database"}, "values": {"sites": {"Np": {"isomer_shift_mm_per_s": 0, "quadrupole_coupling_mm_per_s": null}}}, "ground_state": {"method": "r²SCAN", "program": "dft", "energy_above_hull_meV_per_atom": 102, "magnetic_order": "antiferromagnetic"}, "notes_on_the_results": {"notes": ["At Np the calculation gives a quadrupole coupling eQVzz of +58.82 mm/s, from Vzz = +30.1 along b and η = 0.64, with Vzz in 10²¹ V/m².", "No quadrupole coupling is given as a value, since the f shell may be partly filled, and this calculation can't be relied on for which of its orbitals are filled.", "No hyperfine field is given, since at Np it usually comes mostly from the 5f electrons' orbital moment, which needs spin–orbit coupling."]}, "run_times": {"this_property": ["r²SCAN single point with electric field gradients (14 atoms, 120 k-points, spin-polarised, 800 eV cutoff): 3.9 min on 16 vCPUs (Intel Xeon)."]}}